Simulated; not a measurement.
{"formula": "Ba2YMnS5", "space_group": "Cmc2_1", "property": "a calculation that gave no result", "of": {"calculation": "a switching path"}, "method": {"name": "a switching path, for the crystal as relaxed in r²SCAN+rVV10", "program": "The DFT code for the ground state"}, "notes": ["The remaining notes are on the crystal's structure and ground state.", "r²SCAN+rVV10 can choose the wrong magnetic order, or give one to a crystal that really has none."], "caution": "The crystal's structure or ground state is in some doubt; see the notes after the results.", "structure": {"cell": {"a": 4.165, "b": 17.641, "c": 12.661}, "sites": [["Ba", "4a", 0, 0.1226, 0], ["Ba", "4a", 0, 0.1282, 0.3543], ["Y", "4a", 0, 0.1974, 0.6644], ["Mn", "4a", 0, 0.4459, 0.2566], ["S", "4a", 0, 0.0326, 0.6814], ["S", "4a", 0, 0.3078, 0.0262], ["S", "4a", 0, 0.3172, 0.3136], ["S", "4a", 0, 0.3448, 0.6761], ["S", "4a", 0, 0.5005, 0.4137]], "relaxed_in": "r²SCAN+rVV10", "starting_structure": "a calculated one from the Alexandria database"}, "ground_state": {"method": "r²SCAN+rVV10", "program": "dft", "energy_above_hull_meV_per_atom": 57, "magnetic_order": "antiferromagnetic"}, "notes_on_the_results": {"notes": ["The polarisation would be the change from a reference, a non-polar structure halfway to the reversed crystal, and each near one that DFT was given couldn't be relaxed, or changed too far as it relaxed. The search went on to far references, which take a large shear, or a shift of over 1.2 Å for some atom or 0.56 Å as a root mean square, but any that DFT was given couldn't be relaxed, or changed too far as it relaxed. Of two far references that were found, DFT was given only the one that a learned potential, PET-OMat, chose after relaxing each itself. No value here is the potential's.", "The remaining notes are on the crystal's structure and ground state.", "Against the structure on which the magnetic orders were first compared, the lowest one's relaxation shifts atoms by up to 0.10 Å.", "Calculated moments can open a gap as narrow as this crystal's in one that is really a metal, as r²SCAN's do in TaSe₂, though a real gap may also be wider."]}, "run_times": {"this_calculation": ["r²SCAN+rVV10 relaxation, 4 runs (36 atoms, 24 k-points, spin-polarised): from 31 s (2 steps) to 2.4 min (13 steps) on 16 vCPUs (AMD EPYC), summing to 5.6 min.", "r²SCAN+rVV10 single point, 2 runs (36 atoms, spin-polarised): 33 s (54 k-points) and 38 s (40 k-points) on 16 vCPUs (AMD EPYC).", "The learned potential PET-OMat, screening of polarisation-switching paths (36 atoms, 2 paths): 19 s on 4 vCPUs (AMD EPYC).", "Together these used 1.8 vCPU-hours."]}}